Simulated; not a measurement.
{"formula": "AlTeS3", "space_group": "P2_1/c", "property": "lattice thermal conductivity", "of": {"temperature_K": 600}, "method": {"name": "the phonons' Boltzmann equation with three-phonon, four-phonon and isotope scattering, and wave-like tunnelling between branches, on forces from r²SCAN+rVV10", "program": "The DFT code, phono3py 4.13 and FourPhonon 1.3, with our own scripts for the force constants", "known_error": "Our test against measurement left out runs that failed such a check."}, "notes": ["The crystal is taken as perfectly ordered, and any mixing of its elements on one kind of site, as in a solid solution, would usually lower the conductivity, and greatly if their masses differ widely.", "An element's sites are numbered in the order in which the structure lists them.", "Wavevectors q are in the reciprocal axes of the conventional cell.", "The values leave out spin–orbit coupling."], "caution": "Some of these results are doubtful; see the notes after them.", "structure": {"cell": {"a": 6.879, "b": 11.787, "c": 6.838, "beta": 115.53}, "sites": [["Al", "4e", 0.0996, 0.2252, 0.4592], ["Te", "4e", 0.2455, 0.5145, 0.6794], ["S", "4e", 0.1209, 0.7399, 0.8814], ["S", "4e", 0.2486, 0.0487, 0.5126], ["S", "4e", 0.381, 0.1494, 0.0758]], "relaxed_in": "r²SCAN+rVV10", "starting_structure": "a calculated one from the Alexandria database"}, "values": {"conductivity_W_per_m_K": null}, "ground_state": {"method": "r²SCAN+rVV10", "program": "dft", "energy_above_hull_meV_per_atom": 67, "magnetic_order": "none"}, "notes_on_the_results": {"notes": ["The conductivity isn't settled, since much of the heat would pass by tunnelling between modes, which this method overestimates in a crystal of weakly bound layers, chains or molecules.", "The solution itself came to 0.62 W/(m K), as a mean over directions. That and the figures below may be far off, and count as no values. The force constants were fitted to the forces in 70 randomly displaced supercells, with Born charges found by perturbation theory with r²SCAN.", "By direction, the solution came to 0.45 W/(m K) along a, 0.57 along b and 0.88 along c, and its principal values are 0.40, 0.57 and 0.89. The lowest lies 6° from the normal to b and c. The lowest isn't settled, since much of it is tunnelling between modes, which this method overestimates across weakly bound layers or chains. The middle principal value, 0.57, may be too high, since 36% of it is tunnelling between modes, which this method overestimates across weakly bound chains or molecules.", "The heat capacity is 1.60 MJ/(m³ K). In displacements as large as classical thermal motion's, the cubic forces are 25% of the harmonic ones. The strongest bonds set that figure, which says little of a loosely held atom. Over all the modes, most of which carry little heat, the phonons' widths are on average 5.0% of their frequencies. Four-phonon collisions make 18% of the scattering of those that carry the heat.", "Half of the heat is carried by phonons below 40 cm⁻¹, and nine tenths below 206, in a spectrum that reaches 503 and whose widest gap runs from 228 to 297. Half is carried by free paths of over 3.1 nm, in modes that hold 2.0% of the heat capacity. Half is carried by phonons that are faster than 1.7 km/s, and half by those that live longer than 2.4 ps. These medians follow whichever modes still carry the heat, so more scattering can raise them.", "By frequency, in steps of 25 cm⁻¹ from zero, the shares of the heat are 28, 30, 7, 5, 6, 3, 4, 6 and 8%, with 5% above 225. By branch, counted from the lowest at each wavevector, the first 6 carry 18, 19, 16, 3, 3 and 2%, and the other 54 together 39%.", "These are the 8 modes with the largest shares of the heat on this mesh of 315 wavevectors, each with its number of equivalent wavevectors, its frequency, speed and lifetime, and their joint share: branch 2 at q = (1/7, 0, 0), ×2, 15 cm⁻¹, 2.4 km/s, 16 ps, 2.4%; branch 2 at q = (1/7, 1/5, −1/9), ×4, 23 cm⁻¹, 2.3 km/s, 10 ps, 2.2%; branch 3 at q = (1/7, 0, −1/9), ×2, 25 cm⁻¹, 3.3 km/s, 7.7 ps, 2.2%; branch 3 at q = (0, 0, 1/9), ×2, 23 cm⁻¹, 3.4 km/s, 8.4 ps, 2.1%; branch 2 at q = (0, 1/5, 1/9), ×4, 22 cm⁻¹, 2.4 km/s, 9.4 ps, 2.1%; branch 3 at q = (1/7, 1/5, 0), ×4, 30 cm⁻¹, 2.7 km/s, 5.2 ps, 1.6%; branch 1 at q = (0, 1/5, 0), ×2, 11 cm⁻¹, 2.0 km/s, 19 ps, 1.6%; branch 3 at q = (1/7, 1/5, −1/9), ×4, 30 cm⁻¹, 2.9 km/s, 3.9 ps, 1.3%. The modes nearest Γ also stand for the longer waves that the mesh misses, so their shares, and those of the lowest frequencies, depend on the mesh. The four-phonon rates are sampled at random, so the lifetime and share of a mode that is scattered mostly that way can be far off.", "It would be 17% higher without four-phonon scattering, the same with one isotope of each element, and 1% lower by relaxation times, which treat every collision as resisting the flow. Tunnelling between modes gives 31% of it, or 0.19 W/(m K), which is left out of the shares of the heat above. Our own correction for the longest sound waves, which phono3py's mesh samples poorly, gives 8% of the conductivity. In grains of 100 nm, whose walls scatter every phonon, it is 0.58 W/(m K), or 94% as much. That includes 0.19 W/(m K) of tunnelling, which was calculated again with the walls' scattering added to the modes' widths. Of the heat in those grains, tunnelling aside, half is carried below 44 cm⁻¹ and nine tenths below 207, and the lowest three branches carry 49%. Tunnelling isn't calculated again for the mean values without four-phonon scattering and with one isotope of each element, but is held at 0.19 W/(m K).", "By the fitted force constants, the lowest optical mode at Γ is 43 cm⁻¹, moving the atoms mostly along c, with 67% of its kinetic energy on Te and 32% on S (16% on S2 and 14% on S3); and the lowest mode of the waves that double the cell, at q = (0, 1/2, 0), is 27 cm⁻¹, with 53% of its kinetic energy on Te and 37% on S (14% on S3 and 12% on S2). Under 40 cm⁻¹ the fit can be off by tens of cm⁻¹, and can hide a weak instability. A mode can be low because its atoms are heavy, so these shares needn't show which atom is held most loosely.", "At 600 K its phonons are strongly damped. Heat then also shifts their frequencies, which is left out, and can change the value by a third or more.", "A separate calculation of its harmonic spectrum, by frozen waves, found no imaginary mode at its own wavevectors.", "The remaining notes are on the crystal's structure and ground state.", "In r²SCAN+rVV10, a gap as narrow as this crystal's is often half the real one, or less."]}, "run_times": {"this_property": ["Drawing of randomly displaced supercells: 2 s on 4 vCPUs (Intel Xeon).", "r²SCAN+rVV10 single point, 74 runs: from 10 s (80 atoms, 8 k-points) to 88 s (100 atoms, 16 k-points) on 16 vCPUs, summing to 49 min.", "r²SCAN DFPT permittivity and Born charges with their ground state (20 atoms, 90 k-points, 288-point k-mesh for the density and further k-points of its own for the field's response): 3.6 min on 16 vCPUs (Intel Xeon).", "phono3py and FourPhonon, phonon Boltzmann transport with three-phonon scattering and randomly sampled four-phonon processes, after a fit of force constants to given forces (20 atoms, 315 three-phonon q-points): 4.9 min on 16 vCPUs (Intel Xeon).", "Together these used 15 vCPU-hours."]}}